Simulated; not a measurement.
{"formula": "Na3Tl3PdBr8", "space_group": "C2/m", "property": "orbital make-up of the electronic states", "method": {"name": "r²SCAN+rVV10, with Löwdin's projections of the states", "program": "our DFT code", "known_error": "In our tests on 61 crystals, our DFT code and VASP agreed within 0.05 eV on a centre and 1 point on a share nine times in ten, but another choice of orbitals often changes a share by 10 to 60% of itself, and typically moves a centre by 0.1 eV, or by 0.3 for an early metal's d and 0.7 for a metal's p."}, "notes": ["Our DFT code projects the states on free atoms' orbitals, made orthogonal by Löwdin's method, and our own script averages over energy, so counts and shares are approximate.", "A shell's centre is the mean energy of the middle 80% of its filled states, over all its element's atoms, and its marks are the means around their 10% and 90% points. Its count includes its share of the bonds, so a formally empty shell has one too.", "Energies are from the valence-band top, and states are counted down to −12 eV, or −17 for Tl 6s, Tl 6p and Br 4p. A shell may have gaps between its marks, so its centre is a mean and needn't be a level. Weight in a distant band can pull a mark far out, and the centre too.", "The shares of the highest filled and the lowest empty state are means over any states that are degenerate with them. Those within 0.3 eV can differ, since a flatter band nearby can outweigh that state.", "The rest of the states lies in shells that aren't named, such as most elements' outer s, or in no orbital, as between the atoms. Most metals' empty p shells aren't projected on, so their neighbours' counts and shares take in part of that weight.", "These states are calculated without spin–orbit coupling, which would split Br 4p and Tl 6p.", "The remaining notes are on the crystal's structure and ground state.", "In our tests on compounds of Rh, Ir, Pd, Pt or Au with oxygen or a halogen, the gap in r²SCAN+rVV10 was typically 30 to 50% narrower than HSE06's, which may itself be too wide."], "values": {"filled_shells": {"Tl 6s": {"electrons_per_atom": 1.9, "centre_eV": -3.76, "lower_mark_eV": -5.2, "upper_mark_eV": -0.5}, "Tl 6p": {"electrons_per_atom": 0.8, "centre_eV": null, "lower_mark_eV": null, "upper_mark_eV": -1.3}, "Pd 4d": {"electrons_per_atom": 8.9, "centre_eV": -1.84, "lower_mark_eV": -4.3, "upper_mark_eV": -0.4}, "Br 4p": {"electrons_per_atom": 5.5, "centre_eV": -2.0, "lower_mark_eV": -4.0, "upper_mark_eV": -0.6}}, "shares_within_0.3_eV_of_the_valence_band_top_percent": {"Br 4p": 65, "Pd 4d": 22, "Tl 6s": 11, "the rest": 2}, "shares_within_0.3_eV_of_the_conduction_band_bottom_percent": {"Br 4p": 51, "Pd 4d": 41, "Tl 6p": 3, "the rest": 5}, "shares_of_the_highest_filled_state_percent": {"Br 4p": 73, "Tl 6s": 18, "Pd 4d": 7, "the rest": 1}, "shares_of_the_lowest_empty_state_percent": {"Br 4p": 47, "Pd 4d": 40, "Tl 6p": 6, "the rest": 6}}, "structure": {"cell": {"a": 14.965, "b": 8.195, "c": 9.066, "beta": 123.8}, "sites": [["Na", "2a", 0, 0, 0], ["Na", "4e", 0.25, 0.25, 0], ["Tl", "2d", 0, 0.5, 0.5], ["Tl", "4f", 0.25, 0.25, 0.5], ["Pd", "2b", 0, 0.5, 0], ["Br", "4i", 0.1964, 0, 0.7255], ["Br", "4i", 0.237, 0, 0.2119], ["Br", "8j", 0.0122, 0.287, 0.82]], "relaxed_in": "r²SCAN+rVV10", "starting_structure": "a calculated one from the Alexandria database"}, "ground_state": {"method": "r²SCAN+rVV10", "program": "our DFT code", "energy_above_hull_meV_per_atom": 64, "magnetic_order": "none"}, "notes_on_the_results": {"notes": ["Part of Tl 6p lies far down, among the s bands, which pull its lower mark down to −14.3 eV, and can pull its centre too, which comes out at −4.21 eV, so neither is given as a value."]}, "run_times": {"this_property": ["Our DFT code, r²SCAN+rVV10 single point with density of states (15 atoms, 4×4×4 k-mesh, 9×9×9 k-mesh for the density of states): 86 s on 16 vCPUs (Intel Xeon)."]}}